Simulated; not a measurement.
{"formula": "In9GaBi2", "space_group": "P4/mmm", "property": "relaxed structure and formation energy", "method": {"name": "r²SCAN", "program": "dft", "known_error": "On alloys and other crystals with few anions or none in our tests, it missed measured formation enthalpies by 0.05 eV per atom and volumes by 1.5% on average. Its competing phases and elements may have used any of our builds. Put on one zero, their energies agreed within 0.13 meV per atom in nine of ten, but about one magnetic run in fifty ended in another state."}, "notes": ["A learned potential took the relaxation's first steps, and DFT finished it. No distortion of lower symmetry was looked for, except any that an order of spins or orbitals brings, so the crystal may be unstable against one.", "The hull is built from a list of measured and predicted phases of these elements, in the same method. Most of those were relaxed by a learned potential and then loosely by DFT, which in a few left the potential's cell as it was.", "Without spin–orbit coupling, which lowers free atoms of Tl, Pb, Bi and Po, the cohesive energy is too high.", "The states at the Fermi level are averaged over about 0.1 eV.", "A label such as In1 counts that element's sites, in the structure's order.", "The formation energy is relative to tetragonal In, α-Ga and rhombohedral Bi.", "Our list of phases has no other structure of this formula, so none was compared."], "values": {"formation_energy_eV_per_atom": 0.049, "energy_above_hull_meV_per_atom": 90, "cohesive_energy_eV_per_atom": 2.37, "band_gap_eV": 0.0, "states_at_fermi_level_per_eV_per_atom": 0.4, "unenhanced_sommerfeld_coefficient_mJ_per_K2_per_mol_of_atoms": 0.94, "density_g_per_cm3": 7.8, "volume_Å3_per_atom": 26.98, "magnetic_order": "none", "formation_energy_with_spin_orbit_eV_per_atom": 0.051, "band_gap_with_spin_orbit_eV": 0.0, "states_at_fermi_level_with_spin_orbit_per_eV_per_atom": 0.42, "dimensions_of_bonding": 3, "is_polar": false, "nearest_neighbours_Å": {"In–Ga": 3.2, "In–In": 3.2, "In–Bi": 3.34}, "neighbours": {"In1": "8 In at 3.20 Å and 4 Ga at 3.50 Å [cuboctahedron]", "In2": "8 In (4 at 3.35 and 4 at 3.50 Å) and 4 Bi at 3.40 Å [cuboctahedron]", "In3": "8 In (4 at 3.35 and 4 at 3.39 Å) and 4 Bi at 3.50 Å [cuboctahedron]", "In4": "8 In (2 at 3.20, 2 at 3.39 and 4 at 3.50 Å), 2 Ga at 3.20 Å and 2 Bi at 3.34 Å [cuboctahedron]", "Ga": "12 In (8 at 3.20 and 4 at 3.50 Å) [cuboctahedron]", "Bi": "12 In (4 at 3.34, 4 at 3.40 and 4 at 3.50 Å) [cuboctahedron]"}, "lowest_mixture_of_other_formulas": [{"formula": "In", "space_group": "Cmce", "share_of_atoms": 0.583, "formation_energy_eV_per_atom": -0.019, "lies_below_the_elements_reference": true, "structure_is_by_analogy": true}, {"formula": "InBi", "space_group": "F-43m", "share_of_atoms": 0.333, "formation_energy_eV_per_atom": -0.087, "structure_is_from": "the Materials Project"}, {"formula": "Ga", "share_of_atoms": 0.083}], "energy_above_that_mixture_meV_per_atom": 90}, "structure": {"cell": {"a": 4.948, "c": 13.224}, "sites": [["In", "1a", 0, 0, 0], ["In", "2e", 0, 0.5, 0.5], ["In", "2g", 0, 0, 0.3291], ["In", "4i", 0, 0.5, 0.1538], ["Ga", "1c", 0.5, 0.5, 0], ["Bi", "2h", 0.5, 0.5, 0.3232]], "relaxed_in": "r²SCAN", "before_relaxation": {"source": "a calculated one from the Alexandria database", "space_group": "P4/mmm", "cell": {"a": 4.99, "c": 13.33}, "sites": [["In", "1a", 0, 0, 0], ["In", "2e", 0, 0.5, 0.5], ["In", "2g", 0, 0, 0.3269], ["In", "4i", 0, 0.5, 0.154], ["Ga", "1c", 0.5, 0.5, 0], ["Bi", "2h", 0.5, 0.5, 0.3246]]}}, "notes_on_the_results": {"notes": ["The values with spin–orbit coupling rest on a further run, with no atom moved. All the others leave it out. The coupling's change in the states at the Fermi level is only rough, above all near a band's edge, since its tetrahedra aren't corrected for the bands' curvature.", "The InBi in the mixture lies 63 meV per atom below a measured form, which is in space group P4/nmm (COD 9008957).", "No lower state came from starting with parallel or opposed spins."]}, "run_times": {"relaxation_and_ground_state": ["The learned potential PET-MAD, first guess at the structure, which DFT may not use (12 atoms): 14 s on 4 vCPUs (AMD EPYC).", "r²SCAN single point, 5 runs (12 atoms): from 10 s (128 k-points, light settings) to 25 s (128 k-points, spin-polarised, light settings) on 4 vCPUs (AMD EPYC), summing to 83 s.", "r²SCAN single point, 5 runs (24 atoms, 64 k-points, spin-polarised, light settings): 12 to 16 s each on 16 vCPUs (AMD EPYC), summing to 66 s.", "r²SCAN relaxation, 3 runs (12 atoms): from 8 s (128 k-points, 2 steps) to 35 s (288 k-points, 13 steps) on 16 vCPUs (AMD EPYC), summing to 67 s.", "r²SCAN single point with band energies (12 atoms, 128 k-points, bands at 118 k-points): 16 s on 16 vCPUs (AMD EPYC).", "r²SCAN single point with density of states (12 atoms, 72 k-points, 576-point k-mesh for the density of states): 11 s on 16 vCPUs (AMD EPYC).", "r²SCAN+SOC single point with density of states (12 atoms, 72 k-points, 576-point k-mesh for the density of states): 27 s on 16 vCPUs (AMD EPYC).", "Together these used 56 vCPU-minutes."]}}